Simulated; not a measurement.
{"formula": "Hf5Ru4Ir", "space_group": "P4/mmm", "property": "Mössbauer parameters", "of": {"nucleus": "99Ru"}, "method": {"name": "r²SCAN", "program": "dft", "known_error": "In our tests its isomer shifts missed 11 measured ones by 0.06 mm/s on average, of a range of 1.9."}, "notes": ["The parameters are for atoms at rest. Velocities are for the γ ray of 89.4 keV. The coupling is eQVzz, for the excited level's tabulated quadrupole moment Q of +231 mb (Stone, IAEA, INDC(NDS)-0833, 2021). A site's number counts its element's sites in the structure's order.", "The isomer shift is against Ru metal, from the density at the nucleus by a straight line that is fitted to the measured shifts of 11 sites. Four of those are complex ions, which we calculated in salts of our own choice. We haven't compared this nucleus's calculated couplings with measured ones.", "Spin–orbit coupling is left out, which can move the gradients at and beside Hf and Ir. In our tests it moved some heavy elements' by next to nothing, and Bi's in Bi₂Se₃ by over half."], "structure": {"cell": {"a": 3.247, "c": 16.076}, "sites": [["Hf", "1a", 0, 0, 0], ["Hf", "2g", 0, 0, 0.1997], ["Hf", "2g", 0, 0, 0.3994], ["Ru", "2h", 0.5, 0.5, 0.1003], ["Ru", "2h", 0.5, 0.5, 0.3008], ["Ir", "1d", 0.5, 0.5, 0.5]], "relaxed_in": "r²SCAN", "starting_structure": "a calculated one from the Alexandria database"}, "values": {"sites": {"Ru1": {"isomer_shift_mm_per_s": -0.11, "quadrupole_coupling_mm_per_s": -0.02, "Vzz_1e21_V_per_m2": -0.26, "asymmetry": 0, "Vzz_axis": "along c"}, "Ru2": {"isomer_shift_mm_per_s": -0.12, "quadrupole_coupling_mm_per_s": 0.05, "Vzz_1e21_V_per_m2": 0.63, "asymmetry": 0, "Vzz_axis": "along c"}}, "mean_isomer_shift_mm_per_s": -0.11}, "ground_state": {"method": "r²SCAN", "program": "dft", "energy_above_hull_meV_per_atom": 22, "magnetic_order": "none"}, "notes_on_the_results": {"notes": ["By Löwdin's projections, Ru1's d orbitals hold 7.42 electrons, and dxy + dx²−y² − (dxz + dyz)/2 − dz² is 0.00, with z along the axis of Vzz; Ru2's d orbitals hold 7.42 electrons, and dxy + dx²−y² − (dxz + dyz)/2 − dz² is +0.01, with z along the axis of Vzz. These counts move charge from anions to cations, so they compare only between sites with like neighbours, and to about 0.03 electron. A positive imbalance makes Vzz more positive, but uneven p orbitals, which aren't counted, often outweigh it."]}, "run_times": {"this_property": ["r²SCAN single point with electric field gradients, 2 runs (10 atoms): 13 s (1,176 k-points) and 31 s (2,352 k-points) on 16 vCPUs (AMD EPYC).", "r²SCAN single point (10 atoms, 484 k-points): 25 s on 4 vCPUs (AMD EPYC).", "Together these used 13 vCPU-minutes."]}}